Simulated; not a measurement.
{"formula": "Sc11Ir4Sn9", "space_group": "Cmmm", "property": "orbital make-up of the electronic states", "method": {"name": "r²SCAN, with Löwdin's projections of the states", "program": "our DFT code", "known_error": "In our tests on 61 crystals, our DFT code and VASP agreed within 0.05 eV on a centre and 1 point on a share nine times in ten, but another choice of orbitals often changes a share by 10 to 60% of itself, and typically moves a centre by 0.1 eV, or by 0.3 for an early metal's d and 0.7 for a metal's p."}, "notes": ["Our DFT code projects the states on free atoms' orbitals, made orthogonal by Löwdin's method, and our own script averages over energy, so counts and shares are approximate.", "A shell's centre is the mean energy of the middle 80% of its filled states, over all its element's atoms, and its marks are the means around their 10% and 90% points. Its count includes its share of the bonds, so a formally empty shell has one too.", "Energies are from the Fermi level, and states are counted down to −12 eV, or −17 for Sc 3d, Sn 5s and Sn 5p. A shell may have gaps between its marks, so its centre is a mean and needn't be a level. Weight in a distant band can pull a mark far out, and the centre too.", "Densities of states are of both spins, and are converged to about 5%, except beside narrow peaks and in dips. Those at the Fermi level are averaged over about 0.1 eV, so beside a steep edge they take in its tail.", "The rest of the states lies in shells that aren't named, such as most elements' outer s, or in no orbital, as between the atoms. Most metals' empty p shells aren't projected on, so their neighbours' counts and shares take in part of that weight.", "The d shell of Sc is wide enough to take in part of the neighbours' states, so its weight in the filled states and at the Fermi level can be too high.", "These states are calculated without spin–orbit coupling, which would split Ir 5d and Sn 5p.", "The remaining notes are on the crystal's structure and ground state.", "r²SCAN can give a metal moments that are too large, or that the real one lacks, and can choose the wrong order."], "caution": "The crystal's structure or ground state is in some doubt; see the notes after the results.", "structure": {"cell": {"a": 13.94, "b": 21.069, "c": 3.397}, "sites": [["Sc", "2a", 0, 0, 0], ["Sc", "4g", 0.3137, 0, 0], ["Sc", "4i", 0, 0.1553, 0], ["Sc", "4i", 0, 0.3763, 0], ["Sc", "8p", 0.2413, 0.1721, 0], ["Ir", "8q", 0.1562, 0.3967, 0.5], ["Sn", "2c", 0.5, 0, 0.5], ["Sn", "8q", 0.108, 0.2626, 0.5], ["Sn", "8q", 0.1451, 0.0736, 0.5]], "relaxed_in": "r²SCAN", "starting_structure": "a calculated one from the Alexandria database"}, "values": {"filled_shells": {"Sc 3d": {"electrons_per_atom": 1.9, "centre_eV": -2.27, "lower_mark_eV": -5.5, "upper_mark_eV": -0.4}, "Ir 5d": {"electrons_per_atom": 8.1, "centre_eV": -2.96, "lower_mark_eV": -4.2, "upper_mark_eV": -1.5}, "Sn 5s": {"electrons_per_atom": 1.4, "centre_eV": -8.04, "lower_mark_eV": -9.9, "upper_mark_eV": -3.7}, "Sn 5p": {"electrons_per_atom": 3.0, "centre_eV": -3.25, "lower_mark_eV": -6.2, "upper_mark_eV": -1.0}}, "states_at_the_fermi_level_per_eV_per_atom": 0.45, "mean_states_per_eV_per_atom_in_ranges_from_the_fermi_level": {"−1.5 to 0 eV": 0.5, "−0.3 to 0 eV": 0.44, "0 to 0.3 eV": 0.49, "0 to 1.5 eV": 0.74}, "shares_at_the_fermi_level_percent": {"Sc 3d": 51, "Sn 5p": 21, "Ir 5d": 13, "Sn 5s": 4, "the rest": 12}, "states_at_the_fermi_level_per_eV_per_atom_of_its_element": {"Sc 3d": 0.5, "Ir 5d": 0.34, "Sn 5s": 0.045, "Sn 5p": 0.26}}, "ground_state": {"method": "r²SCAN", "program": "our DFT code", "energy_above_hull_meV_per_atom": 42, "magnetic_order": "antiferromagnetic", "kind_of_order_is_decided_in_this_method": false}, "notes_on_the_results": {"notes": ["Within 1.5 eV of the Fermi level the density of states, per eV and atom and averaged over about 0.1 eV, is highest (1.39) at the upper end of that range. Within 1.5 eV of the Fermi level it is lowest (0.42) at −0.55 eV.", "The remaining notes are on the crystal's structure and ground state.", "The magnetic order is undecided, since the lowest states are too close to rank with confidence."]}, "run_times": {"this_property": ["Our DFT code, r²SCAN single point with density of states (48 atoms, 99 k-points, 380-point k-mesh for the density of states, spin-polarised): 21 min on 16 vCPUs (Intel Xeon)."]}}